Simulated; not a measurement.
{"formula": "MnAlSi", "space_group": "Pnma", "property": "Seebeck coefficient against doping and temperature", "of": {"carriers": "electrons"}, "method": {"name": "Boltzmann equation at a constant relaxation time, on HSE06's bands with spin–orbit coupling", "program": "The DFT code and BoltzTraP2 26.3.1", "known_error": "In our tests on 16 doped crystals with gaps under 1 eV in r²SCAN, it missed 66 measured coefficients by 20 μV/K in the median, and nine in ten by under 70. Our tests had bands that were fitted to HSE06's levels at fewer k-points."}, "notes": ["In an intermetallic compound of a transition metal, HSE06 can make the gap far too wide.", "Each mass is that of one parabolic band with as many electrons and the same conductivity or Seebeck coefficient.", "The values without an axis are for grains of all orientations side by side.", "While one sign of carrier conducts, the coefficient depends on how the relaxation time changes with energy, and not on its length. The second set of values has scattering in proportion to the density of states, which in doped crystals missed measurements by more, nearly always falling short, and sometimes had the wrong sign.", "Doping only moves the Fermi level in the static crystal's bands, which is crude at 10²¹ per cm³. Phonon drag and polarons are left out, and whether the crystal can be so doped or so heated isn't calculated.", "The remaining notes are on the crystal's structure and ground state.", "In an intermetallic compound, boride, carbide or silicide of a transition metal, the gap in r²SCAN can be too wide as well as too narrow."], "values": {"net_doping_per_cm3": [1e+18, 1e+19, 1e+20, 1e+21], "seebeck_coefficient_microvolt_per_K": {"300 K": [-552, -355, -175, -87], "600 K": [-683, -486, -296, -150], "900 K": [-762, -564, -369, -193]}, "seebeck_coefficient_with_scattering_by_density_of_states_microvolt_per_K": {"300 K": [-494, -298, -117, -3], "600 K": [-586, -389, -197, -53], "900 K": [-655, -457, -263, -100]}, "seebeck_coefficient_by_axis_microvolt_per_K": {"a": {"300 K": [-547, -350, -170, -102], "600 K": [-694, -497, -310, -169], "900 K": [-780, -582, -388, -211]}, "b": {"300 K": [-553, -356, -175, -75], "600 K": [-672, -475, -284, -133], "900 K": [-746, -548, -353, -179]}, "c": {"300 K": [-554, -357, -178, -93], "600 K": [-691, -493, -304, -158], "900 K": [-769, -571, -376, -198]}}, "conductivity_over_relaxation_time_1e18_per_ohm_m_s": {"300 K": [0.03, 0.3, 3.0, 25], "600 K": [0.027, 0.27, 2.6, 23], "900 K": [0.024, 0.24, 2.3, 21]}, "conductivity_over_relaxation_time_by_axis_1e18_per_ohm_m_s": {"a": {"300 K": [0.02, 0.2, 1.9, 17], "600 K": [0.018, 0.18, 1.8, 17], "900 K": [0.017, 0.17, 1.7, 16]}, "b": {"300 K": [0.044, 0.43, 4.3, 34], "600 K": [0.038, 0.38, 3.7, 30], "900 K": [0.031, 0.31, 3.0, 26]}, "c": {"300 K": [0.028, 0.28, 2.7, 24], "600 K": [0.025, 0.25, 2.5, 23], "900 K": [0.023, 0.23, 2.3, 22]}}, "undoped_seebeck_coefficient_microvolt_per_K": {"900 K": -416}, "undoped_seebeck_coefficient_with_scattering_by_density_of_states_microvolt_per_K": {"900 K": -608}, "undoped_seebeck_coefficient_by_axis_microvolt_per_K": {"a": {"900 K": null}, "b": {"900 K": -419}, "c": {"900 K": -936}}, "undoped_conductivity_over_relaxation_time_1e18_per_ohm_m_s": {"900 K": 0.0001}, "undoped_conductivity_over_relaxation_time_by_axis_1e18_per_ohm_m_s": {"a": {"900 K": 9.9e-05}, "b": {"900 K": 0.00014}, "c": {"900 K": 7.8e-05}}, "undoped_carriers_of_each_sign_per_cm3": {"900 K": 3000000000000000.0}, "fermi_level_above_the_conduction_band_bottom_eV": {"300 K": [-0.1, -0.04, 0.04, 0.18], "600 K": [-0.26, -0.15, -0.02, 0.15], "900 K": [-0.47, -0.29, -0.1, 0.1]}, "conductivity_mass_in_electron_masses": {"300 K": [0.93, 0.93, 0.95, 1.1], "600 K": [1.0, 1.0, 1.1, 1.2], "900 K": [1.2, 1.2, 1.2, 1.3]}, "seebeck_mass_in_electron_masses": {"300 K": [1.6, 1.6, 1.7, 3.0], "600 K": [2.2, 2.2, 2.3, 3.1], "900 K": [2.7, 2.7, 2.7, 3.0]}, "highest_power_factor_over_relaxation_time_1e10_W_per_m_K2_s": {"300 K": 19, "600 K": 53, "900 K": 80}, "doping_at_that_power_factor_per_cm3": {"300 K": 1e+21, "600 K": 1e+21, "900 K": 1e+21}, "seebeck_coefficient_at_that_power_factor_microvolt_per_K": {"300 K": -87, "600 K": -150, "900 K": -193}, "with_a_coefficient_of_at_least_100_microvolt_per_K": {"highest_power_factor_over_relaxation_time_1e10_W_per_m_K2_s": {"300 K": 13}, "doping_at_that_power_factor_per_cm3": {"300 K": 5e+20}, "seebeck_coefficient_at_that_power_factor_microvolt_per_K": {"300 K": -100}}, "gap_of_these_bands_eV": 1.9}, "structure": {"cell": {"a": 6.014, "b": 3.022, "c": 7.819}, "sites": [["Mn", "4c", 0.1238, 0.25, 0.2446], ["Al", "4c", 0.1275, 0.25, 0.5877], ["Si", "4c", 0.1246, 0.25, 0.9047]], "relaxed_in": "r²SCAN", "starting_structure": "a calculated one from the Open Quantum Materials Database"}, "ground_state": {"method": "r²SCAN", "program": "dft", "energy_above_hull_meV_per_atom": 62, "magnetic_order": "none"}, "notes_on_the_results": {"notes": ["HSE06's levels were calculated at every k-point. A rough fit to them, from r²SCAN's bands, served only to choose the first of those k-points.", "The bands have a gap of 1.90 eV, against a gap of 0.82 eV in r²SCAN with spin–orbit coupling.", "Within 0.3 eV of their bottom, the conduction bands have minima at a point near k = (0, 0.19, 0) (2 valleys), at a point near k = (0.4, 0, 0) (2 valleys, 0.14 eV higher) and at a point near k = (0.5, 0.24, 0) (2 valleys, 0.20 eV higher). Here k is in the reciprocal axes of the conventional cell. Valleys with a barrier of under 15 meV between them count as one. Where two bands cross, the interpolation can make the crossing look like a valley.", "The sums count the calculated bands' states within 1.2 eV of the band edges, with BoltzTraP2's limit on the Fermi function's argument (fd._FD_XMAX) set to 60. For the second set, our script finds the mean squared velocity at each energy in bins of 0.005 meV, on up to eight randomly shifted k-meshes.", "BoltzTraP2 interpolated the bands from 209 k-points that symmetry leaves distinct, and misses further points near the edges by about 2 meV. As a check, the sums were repeated with those further points in the interpolation, with other random shifts. That changes the given tables of Seebeck coefficients and conductivities by 4% or less, with a coefficient's size taken as at least 86 μV/K and at most 500. Any that it changes by over 10%, or doesn't give, is null, as is an axis's coefficient wherever its conductivity is. So is any mass or power factor that rests on one, or itself changes by over 10%, or whose best doping isn't settled.", "The undoped values hang on the gap, and the coefficient above all on the assumption that electrons and holes have the same relaxation time. At 900 K they hold only for a perfect crystal, since a real one's defects can outnumber so few carriers. At 300 and 600 K so few carriers cross the gap that they aren't given.", "The highest power factor is sought among the dopings of 10¹⁷ to 10²¹ per cm³ that give the coefficient the carriers' own sign, and leave the Fermi level within 0.5 eV of the gap. At 300, 600 and 900 K it is still rising at one of those limits. At 300 K its coefficient is under 100 μV/K in size, so the carriers' own conduction of heat would leave a poor thermoelectric.", "The remaining notes are on the crystal's structure and ground state.", "The crystal lies 62 meV per atom above another structure of this formula, one from our own calculations in space group P4/nmm."]}, "run_times": {"this_property": ["r²SCAN+SOC single point with band energies, 7 runs (12 atoms, 120 k-points): from 8 s (bands at 7 k-points) to 23 s (bands at 107 k-points) on 16 vCPUs (AMD EPYC), summing to 1.9 min.", "Gaussian-process model of a hybrid's correction to the bands, 5 runs: 2 to 4 s each on 4 vCPUs (Intel Xeon), summing to 14 s.", "HSE06+SOC single point with band energies, 4 runs (12 atoms, 32 k-points, light settings): from 56 s to 69 s (both of those: bands at 17 k-points) on 16 vCPUs, summing to 4.2 min.", "HSE06+SOC single point with band energies, 3 runs (12 atoms, 32 k-points, light settings): from 2.3 min (bands at 37 k-points) to 11 min (bands at 144 k-points) on 16 vCPUs (Intel Xeon), summing to 25 min.", "BoltzTraP2, band interpolation and Boltzmann transport, 2 runs (12 atoms, 20 bands): 25 s (249 irreducible k-points) and 26 s (209 irreducible k-points) on 4 vCPUs (AMD EPYC).", "BoltzTraP2, band interpolation and search for valleys (12 atoms, 20 bands, 209 irreducible k-points): 3 s on 4 vCPUs (AMD EPYC).", "Together these used 8.3 vCPU-hours."]}}